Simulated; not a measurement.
{"step": "SiH2N(C(CH3)(NCH3))(CH3)* → Me-amd* + SiH2*", "abbreviations": {"Me-amd": "N,N'-dimethylacetamidinate, C4H9N2"}, "face": "Ru(0001)", "about": "Part of a network of reactions for the thermal atomic layer deposition of Ru on itself. The slab was cut from the crystal at rev-vdW-DF2's lattice (a = 2.711, c = 4.276 Å), and is 6.4 Å thick, with its lowest 50% of atoms held. In rev-vdW-DF2's tests of this slab with Cl, CO and an adatom, a finer k-mesh than the energies' moved an energy of adsorption by up to 0.01 eV (0.5%), a wider cell (where the site was the same) by 0.01 eV (0.6%), and more held layers by 0.07 eV (3.3%), where the percentages are of those energies' mean size.", "method": "Plane-wave PAW DFT in our DFT code. rev-vdW-DF2 made the structures and vibrations, from starts that learned potentials proposed, and r²SCAN+rVV10, optB88-vdW and RPBE are single points on those structures. optB88-vdW is close kin to rev-vdW-DF2, so their agreement shows little, and RPBE has no dispersion, so it binds large fragments too weakly. A star marks what is adsorbed. Each fragment is alone in its cell on a clean face, where a film that grows is crowded and rough. Energies are electronic, with no zero-point energy unless they say so. The slab is Ru64, with its lowest 32 atoms held, in a cell of 1.02 nm² by 25 Å, with a dipole correction. Its k-mesh is 2×2 shifted for structures and 3×3 shifted for energies, which are extrapolated from a Gaussian smearing of 0.2 eV. Each energy had a search for lower electronic states. rev-vdW-DF2's also tested for a magnet, and the other methods have spin only where it found one. Wavenumbers are with the slab held still, so by the reduced mass the stretch of a bond to one of its atoms is too low, by up to about half where that atom is much the lighter. Reactants and products are each at their lowest found, and apart, from runs that aren't among those timed here. Atoms count as bonded within 1.22 times the sum of their covalent radii plus 0.1 Å, and hollows of different stacking aren't told apart.", "search": "The learned potential PET-MAD began 18 scans and 40 guesses with the bonds half made, and refined the lowest, which it also tried at 24 other places. Another learned potential climbed from 32 copies of the lowest tops. DFT tried 3 of the lowest paths, and a lower one may exist. Moves between sites and conformers are taken to be faster than the step. One calculator jumped between all these structures, which is the likely cause of any warning on its trajectory's energy.", "known_errors": ["Against 15 barriers of small molecules on Ru, Rh, Ir and NiAl, derived from measurements (three are those of functionals that match molecular beams, one of them RPBE), the mean absolute error was 0.41 eV (46% of the mean size) in rev-vdW-DF2, 0.50 (55%) in r²SCAN+rVV10, 0.35 (39%) in optB88-vdW and 0.16 (18%) in RPBE. On average rev-vdW-DF2 put the 7 from the gas 0.56 eV (77%) too low, the 5 splittings on the surface 0.29 eV (31%) too low and the 3 recombinations 0.28 eV (22%) too high. In rev-vdW-DF2, 29 differences between them of over 0.2 eV (0.87 on average) were 58% off, and 86% had the right sign. So rev-vdW-DF2 missed our pass mark (0.2 eV and 25%, with differences under 50% off and 85% right in sign). RPBE met it. Trends between faces are barely tested. No measured case had a halogen, a precursor or a large ligand, or was on Mo or a silicide.", "A random 162 steps were searched again on PET-MAD alone, about three times as hard and from another seed. In rev-vdW-DF2 its top was over 0.1 eV lower (about 14% of a typical barrier) in 24, and that much higher in 11. Only 10 of the lower ones were converged saddles that lead to the products, and those were at most 0.5 eV lower.", "As a test of the program alone, VASP made r²SCAN+rVV10 single points on the same structures for 1099 steps of smaller fragments without spin. Its barriers differed from our DFT code's by a mean 0.004 eV (0.6% of their mean size), and by at most 0.03."], "outcome": "The top is a saddle that was converged on DFT's forces, with a negative curvature along its mode. DFT relaxations from its two sides gave the structures before and after it. Those could stop at 0.05 eV/Å, so either may be a shelf and no true minimum.", "top_above_the_reactants_eV": {"rev-vdW-DF2": 0.38, "r²SCAN+rVV10": 0.38, "optB88-vdW": 0.33, "RPBE": 0.12, "range": "0.26 eV, 86% of their mean size (0.05 eV without RPBE)"}, "reaction_energy_eV": {"rev-vdW-DF2": -0.13, "r²SCAN+rVV10": -0.17, "optB88-vdW": -0.16, "RPBE": -0.38, "range": "0.25 eV, 119% of their mean size (0.04 eV without RPBE)", "signs": "agree"}, "rates": {"about": "By transition-state theory, at kT/h over the highest in free energy of the top and the two sides, with no tunnelling, diffusion or count of equivalent paths. Where two fragments meet, a constant is per site, and is to be multiplied by both coverages. The adsorbate's atoms vibrate harmonically on a rigid slab, with imaginary modes and those under 50 cm⁻¹ raised to that, which understates the entropy of what is loosely bound.", "°C": [200, 300, 400], "forward": {"rev-vdW-DF2_zero_point_change_to_the_top_eV": -0.04, "rev-vdW-DF2_prefactor_over_the_top_at_300_°C_per_s": "9.6e+13", "log10_rate_constant_per_s": {"rev-vdW-DF2": [10.3, 11.0, 11.5], "r²SCAN+rVV10": [10.2, 11.0, 11.5], "optB88-vdW": [10.8, 11.4, 11.8], "RPBE": [13.0, 13.1, 13.1], "range": [2.8, 2.1, 1.6], "range_without_RPBE": [0.6, 0.4, 0.3]}}, "backward": {"rev-vdW-DF2_zero_point_change_to_the_top_eV": 0.0, "rev-vdW-DF2_prefactor_over_the_top_at_300_°C_per_s": "4.1e+12", "log10_rate_constant_per_s": {"rev-vdW-DF2": [7.1, 8.1, 8.8], "r²SCAN+rVV10": [6.6, 7.7, 8.4], "optB88-vdW": [7.3, 8.3, 8.9], "RPBE": [7.1, 7.9, 8.5], "range": [0.7, 0.6, 0.5], "range_without_RPBE": [0.7, 0.6, 0.5]}}}, "in_rev-vdW-DF2": {"apart": {"SiH2N(C(CH3)(NCH3))(CH3)*": "N to 2 Ru; C to 1 Ru; N to 1 Ru; Si to 3 Ru; H to 1 Ru", "Me-amd*": "N to 2 Ru; N to 1 Ru", "SiH2*": "Si to 3 Ru; H to 1 Ru"}, "along_the_path": {"before": {"eV_against_the_top_on_the_structures_mesh": -0.24, "parting_N11–Si16_Å": 1.92, "bonded": "N to 1 Ru (×2); Si to 3 Ru; H to 1 Ru"}, "top": {"eV_against_the_top_on_the_structures_mesh": 0.0, "parting_N11–Si16_Å": 2.41, "bonded": "N to 1 Ru (×2); Si to 3 Ru; H to 1 Ru"}, "after": {"eV_against_the_top_on_the_structures_mesh": -0.42, "parting_N11–Si16_Å": 3.19, "bonded": "N to 1 Ru; N to 2 Ru; Si to 3 Ru; H to 1 Ru"}}, "at_the_top": {"bonds_to_the_slab_Å": {"N5–Ru(s)": [2.1], "N11–Ru(s)": [2.15], "Si16–Ru(s)": [2.3, 2.34, 2.52], "H17–Ru(s)": [1.68]}, "own_bonds_Å": {"C1–N5": 1.46, "N5–C6": 1.33, "C6–C7": 1.51, "C6–N11": 1.36, "N11–C12": 1.47, "Si16–H17": 1.89, "Si16–H18": 1.5}, "bader_charge_e": 0.03, "bader_charges_e": {"C1": 0.33, "N5": -1.09, "C6": 0.99, "C7": 0.01, "N11": -1.12, "C12": 0.3, "Si16": 1.35}, "work_function_eV": {"clean": 5.3, "with_it": 3.79}, "d_band_centre_of_the_bonded_atoms_when_clean_eV": -1.46, "largest_move_of_a_slab_atom_Å": 0.16, "wavenumbers_cm-1": "127i 33 85 86 101 139 157 188 227 231 241 250 285 362 366 404 441 459 520 545 612 650 697 802 957 997 1015 1060 1078 1081 1114 1124 1329 1349 1373 1387 1394 1407 1412 1428 1437 1456 1482 1749 2077 2853 2877 2918 2929 2942 2967 2987 3028 3071", "structure_Å": "C1 0.00 0.00 2.89; H2 -0.22 0.87 3.53; H3 0.01 -0.92 3.51; H4 -0.85 -0.10 2.19; N5 1.25 0.16 2.14; C6 2.35 0.41 2.84; C7 2.27 0.61 4.33; H8 1.54 -0.07 4.78; H9 1.96 1.64 4.57; H10 3.24 0.43 4.81; N11 3.55 0.48 2.21; C12 4.68 1.01 2.99; H13 5.51 1.25 2.31; H14 4.40 1.94 3.51; H15 5.06 0.28 3.73; Si16 4.00 -1.85 1.77; H17 2.24 -2.53 1.73; H18 4.03 -1.93 3.27; Ru(s) 1.20 0.01 0.05; Ru(s) 3.91 0.06 0.13; Ru(s) 2.50 -2.42 0.07; Ru(s) 5.39 -2.41 0.03"}}, "run_times": ["a search for a fragment's poses with the learned potential PET-MAD (82 atoms): 721 s on 16 vCPUs (Intel Xeon).", "a search for a step's saddles with the learned potential PET-MAD (82 atoms): 957 s on 16 vCPUs (AMD EPYC).", "rev-vdW-DF2 search for a saddle and its ends in our DFT code, with the learned potential PET-MAD choosing the steps (82 atoms): 1,170 s on 16 vCPUs (AMD EPYC).", "rev-vdW-DF2 relaxation of a slab in our DFT code (64 atoms): 29 s on 16 vCPUs (AMD EPYC).", "rev-vdW-DF2 single point on a slab in our DFT code, with a search for lower electronic states, 3 runs (64 to 82 atoms): 18 to 630 s each on 16 vCPUs (AMD EPYC, Intel Xeon).", "r²SCAN+rVV10 single point on a slab in our DFT code, with a search for lower electronic states, 2 runs (64 to 82 atoms): 115 to 153 s each on 16 vCPUs (AMD EPYC).", "optB88-vdW single point on a slab in our DFT code, with a search for lower electronic states, 2 runs (64 to 82 atoms): 35 to 52 s each on 16 vCPUs (AMD EPYC).", "RPBE single point on a slab in our DFT code, with a search for lower electronic states, 2 runs (64 to 82 atoms): 31 to 138 s each on 16 vCPUs (AMD EPYC, Intel Xeon).", "searches for saddles and their ends with a learned potential, and not DFT (82 atoms): 19 s on one shared H100.", "rev-vdW-DF2 force constants of an adsorbate by finite differences in our DFT code, 3 runs (82 atoms): 561 to 1,920 s each on 16 vCPUs (AMD EPYC, Intel Xeon)."]}